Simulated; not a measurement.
{"formula": "SrNb6O16", "space_group": "Amm2", "property": "pair of antisites", "of": {"defect": "Nb and Sr on each other's sites", "charge": 0}, "method": {"name": "r²SCAN supercell, relaxed in a fixed cell", "program": "dft", "known_error": "It wasn't checked against measurement; in seven tests a larger cell changed it by up to 0.34 eV, and may change it by more where the two atoms aren't neighbours or leave their sites."}, "notes": ["Only the neutral defect was calculated, though in a crystal with a gap a charged one may cost less.", "An element's sites are numbered in the order in which the structure lists them.", "The remaining notes are on the crystal's structure and ground state.", "The gap in r²SCAN is typically 20 to 30% too narrow, by our tests."], "values": {"energy_to_exchange_two_nearby_atoms_eV": null}, "structure": {"cell": {"a": 3.862, "b": 10.36, "c": 14.839}, "sites": [["Sr", "2a", 0, 0, -0.0004], ["Nb", "2b", 0.5, 0, 0.1915], ["Nb", "2b", 0.5, 0, 0.4052], ["Nb", "4e", 0.5, 0.1817, 0.8369], ["Nb", "4e", 0.5, 0.1869, 0.5837], ["O", "2a", 0, 0, 0.1748], ["O", "2a", 0, 0, 0.396], ["O", "2b", 0.5, 0, 0.5417], ["O", "2b", 0.5, 0, 0.8864], ["O", "4d", 0, 0.1716, 0.8601], ["O", "4d", 0, 0.1861, 0.5863], ["O", "4e", 0.5, 0.1242, 0.288], ["O", "4e", 0.5, 0.1277, 0.0845], ["O", "4e", 0.5, 0.1483, 0.7145], ["O", "4e", 0.5, 0.1926, 0.4452]], "relaxed_in": "r²SCAN", "starting_structure": "a calculated one from the Materials Project"}, "ground_state": {"method": "r²SCAN", "program": "dft", "energy_above_hull_meV_per_atom": 19, "magnetic_order": "none"}, "notes_on_the_results": {"notes": ["Its energy isn't settled. The crystal itself has a lower form, into which the defect lets it relax. With both atoms back on their own sites, the supercell of 92 atoms relaxes to 4 meV per atom under the crystal, or 0.34 eV in all. There Nb has moved furthest, by 0.16 Å, and to within 0.1 Å the space group is P1. In a supercell of 92 atoms that repeats every 10.4 Å, the calculation gave 3.60 eV for the exchange of Nb3–Sr (3.62 Å). The swap is set against the supercell relaxed without it, which lies 0.34 eV under the undistorted crystal. A lone swap's energy in this crystal may be very different, so nothing here counts as a value. A learned potential (PET-OMat) finds the crystal itself ready to distort, as DFT does, so DFT started from the undistorted crystal. Other minima weren't looked for, and one may be lower."]}, "run_times": {"this_property": ["The learned potential PET-OMat, relaxations of a supercell with an antisite pair (92 atoms, 5 defect positions): 2.3 min on 16 vCPUs (AMD EPYC).", "r²SCAN relaxation in a fixed cell, 6 runs (92 atoms, 4 k-points): from 44 s (10 steps) to 1.8 min (12 steps) on 16 vCPUs, summing to 6.9 min.", "r²SCAN single point, 12 runs (92 atoms): from 29 s (4 k-points, spin-polarised) to 92 s (3×3×3 k-mesh) on 16 vCPUs (AMD EPYC), summing to 8.8 min.", "r²SCAN single point, 2 runs (23 atoms): 9 s (16 k-points) and 27 s (108 k-points) on 4 vCPUs (AMD EPYC).", "Together these used 4.8 vCPU-hours.", "Its runs, timed or not, include those on the perfect crystal."]}}